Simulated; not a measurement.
{"formula": "SrLa2YRu", "space_group": "P4/mmm", "property": "Bader charges", "method": {"name": "r²SCAN, with Bader's analysis of an all-electron density by linearised augmented plane waves (LAPW), on the structure that was relaxed by PAW", "program": "The DFT code, after a first analysis in the DFT code", "known_error": "LAPW is used since a first analysis by PAW showed a very flat density between the atoms. There a small change of the density can create, remove or multiply the electrons outside the atoms, and the DFT code warns that even a small error or strain can change an atom's charge by over 1 e. We give no figure for LAPW's own error, and these values are for one functional, one volume and one k-mesh, and for its default basis. A larger basis can still change or remove a faint maximum."}, "notes": ["A Bader charge is not an oxidation state: in a salt it's usually smaller, and in an alloy it also counts how the atoms share the space.", "Our own script averages the atoms' charges, and gives any maximum of the density on a bond between two like atoms of a non-metal or metalloid to those atoms.", "Electrons between the atoms, as in an electride, count as an atom's unless the density has a maximum there."], "values": {"mean_charges_e": {"Sr": 0.93, "La": 0.59, "Y": 0.48, "Ru": -2.49}, "mean_basin_volumes_Å3": {"Sr": 28.7, "La": 36.2, "Y": 36.9, "Ru": 40.1}, "electrons_outside_the_atoms_per_formula_unit": 0.1}, "structure": {"cell": {"a": 5.62, "c": 5.69}, "sites": [["Sr", "1a", 0, 0, 0], ["La", "2e", 0, 0.5, 0.5], ["Y", "1c", 0.5, 0.5, 0], ["Ru", "1d", 0.5, 0.5, 0.5]], "relaxed_in": "r²SCAN", "starting_structure": "a calculated one from the Alexandria database"}, "ground_state": {"method": "r²SCAN", "program": "dft", "energy_above_hull_meV_per_atom": 79, "magnetic_order": null}, "notes_on_the_results": {"notes": ["The density has maxima away from the nuclei, whose 0.10 electrons per formula unit belong to no atom.", "The cell's one such maximum is faint: on the way to a nearby nucleus the density falls by only 0.081%. The charges of a formula unit's atoms add up to the electrons outside the atoms, and so depend on it too.", "No other run in this record confirms LAPW's figures."]}, "run_times": {"this_property": ["r²SCAN single point with Bader charges (5 atoms, 490 k-points): 19 s on 4 vCPUs (AMD EPYC).", "r²SCAN all-electron LAPW single point with Bader charges (5 atoms, 490 k-points): 64 s on 4 vCPUs (Intel Xeon).", "Together these used 5.5 vCPU-minutes."]}}